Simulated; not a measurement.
{"material": "amorphous Hf₈₈Te₁₂ oxide", "nominal_atomic_percent": {"Hf": 29.33, "O": 66.67, "Te": 4.0}, "how_its_cells_were_made": "The learned potential PET-MAD-S 1.6 cooled 6 melts of about 99 atoms (starting temperature 4100 to 4500 K) at 89 to 99 K/ps, with its pressure corrected to DFT's, to 45% of their starting temperature, and then to 300 K in a few ps. VASP, in r²SCAN+rVV10 without spin, then relaxed each glass's atoms and volume at 0 K. Springs kept the hot anions from pairing. So fast a quench leaves more disorder than a real glass has, and the composition may really crystallise or unmix.", "cell": "Number 5 of 6. One cell's values scatter about the glass's.", "atoms_in_the_cell": {"Hf": 29, "O": 66, "Te": 4}, "structure": {"method": "A learned potential's quench, last relaxed in r²SCAN+rVV10 by our DFT code.", "cubic_cell_side_angstrom": 10.715, "positions_angstrom": {"Hf": [[3.26, 8.52, 3.79], [0.41, 3.12, 4.3], [1.0, 9.93, 2.04], [8.91, 10.51, 7.75], [6.56, 7.96, 7.97], [5.41, 10.64, 9.49], [3.7, 7.87, 10.71], [8.83, 5.55, 8.04], [6.09, 5.53, 10.52], [0.78, 10.29, 5.79], [0.97, 2.28, 0.76], [1.3, 6.29, 1.63], [6.58, 3.21, 2.87], [3.03, 1.63, 4.06], [8.29, 2.69, 5.89], [1.07, 5.77, 8.77], [4.08, 5.32, 7.77], [0.77, 2.76, 7.63], [8.89, 0.52, 3.1], [8.52, 8.73, 5.12], [9.48, 4.73, 0.41], [3.74, 4.68, 4.02], [4.5, 2.62, 10.46], [6.07, 10.33, 1.95], [5.78, 6.88, 2.7], [3.38, 8.58, 7.17], [6.55, 5.54, 5.66], [8.79, 5.74, 3.28], [1.79, 0.07, 9.14]], "O": [[7.96, 4.38, 4.6], [4.84, 0.42, 3.52], [0.21, 0.66, 7.56], [5.32, 9.17, 0.22], [5.07, 8.72, 2.76], [6.55, 2.18, 4.84], [8.62, 0.73, 5.97], [9.79, 7.15, 4.69], [7.4, 9.9, 3.82], [7.84, 4.17, 9.81], [8.08, 9.87, 1.29], [1.78, 0.2, 0.52], [10.35, 0.67, 1.77], [7.4, 6.56, 9.2], [7.9, 6.83, 6.69], [5.25, 0.92, 0.67], [4.25, 9.29, 5.41], [2.35, 3.59, 4.92], [2.78, 8.95, 9.28], [10.42, 4.15, 8.61], [9.71, 2.7, 0.14], [2.54, 5.19, 2.58], [0.7, 4.41, 0.77], [10.14, 9.87, 4.06], [1.78, 8.33, 5.63], [5.27, 6.91, 6.8], [3.65, 0.95, 9.23], [7.43, 9.29, 6.69], [5.05, 9.38, 7.97], [4.87, 6.84, 9.27], [1.24, 1.51, 5.39], [2.07, 6.53, 10.44], [2.16, 10.36, 3.75], [4.1, 6.75, 4.13], [4.03, 1.38, 5.81], [4.69, 6.36, 1.08], [6.14, 1.81, 9.08], [7.2, 1.39, 2.31], [2.6, 6.72, 7.66], [2.25, 4.21, 7.96], [1.34, 7.46, 3.43], [10.61, 6.35, 7.17], [10.03, 9.96, 9.57], [7.34, 7.08, 4.15], [5.82, 5.04, 3.62], [7.4, 9.79, 9.14], [4.41, 2.95, 3.24], [9.96, 6.24, 9.72], [2.31, 10.23, 7.18], [10.66, 5.01, 3.87], [5.87, 3.69, 0.94], [7.26, 6.38, 1.41], [1.16, 1.99, 9.43], [4.74, 4.6, 6.03], [9.32, 2.24, 3.98], [8.67, 1.89, 8.27], [8.34, 4.14, 2.07], [4.87, 4.29, 9.3], [7.48, 4.29, 7.06], [10.61, 8.58, 1.09], [9.95, 6.25, 1.73], [9.97, 9.19, 6.59], [2.62, 8.43, 1.66], [1.45, 2.21, 2.8], [2.86, 2.89, 0.59], [10.2, 3.39, 6.17]], "Te": [[9.04, 8.79, 0.01], [7.93, 2.19, 9.99], [0.83, 6.59, 5.16], [5.55, 0.39, 5.33]]}}, "density": {"method": "The volume that VASP's r²SCAN+rVV10 gave after the learned potential's quench.", "known_error": "It was 4% from the measured density (root mean square) in 45 oxide glasses and dense films.", "g_per_cm3": 9.1}, "thermal_conductivity": {"method": "Calculated by the harmonic theory of Allen and Feldman, in r²SCAN+rVV10 without spin, by our plane-wave PAW DFT code. That relaxed the cell's atoms again at its volume, to 0.003 eV/Å, and found its force constants by perturbation theory, at 500 eV and Γ. They were interpolated to 4×4×4 wavevectors, with the long-ranged forces of the Born charges. A mode's diffusivity sums its couplings to the others by the heat flux, and we gave that sum's delta function a Gaussian's standard deviation of 1.1 meV, which is four spacings of the lower half of the modes. The modes have Bose–Einstein statistics, and the structure is frozen at every temperature. Anharmonicity, the long free paths of sound waves, any electrons' heat and a film's interfaces are left out.", "known_error": "It usually reads low, and it failed its check on films. For about 55 bulk oxide glasses at room temperature, it gave a median 0.8 of the measured value, and 0.65 to 1.1 for eight in ten. About a quarter of those were measured as diffusivities, which we multiplied by our own heat capacities. For 19 oxide and nitride films the median was 0.8 too, but that range was 0.5 to 1.6, and it predicted the changes between one laboratory's films no better than assuming none. In–Zn and In–Ga–Zn oxides read 0.45 to 0.75, and no oxide of Hf or Zr could be checked. Other temperatures are nearly unchecked, and the cold values can be much lower still, as Si₃N₄'s was at 100 K.", "at_300_k_w_per_m_k": 0.822, "along_x_y_and_z_at_300_k_w_per_m_k": [0.851, 0.831, 0.784], "by_temperature_w_per_m_k": {"100 K": 0.395, "150 K": 0.549, "200 K": 0.67, "250 K": 0.758, "300 K": 0.822, "400 K": 0.902, "500 K": 0.946, "600 K": 0.972}}, "dielectric_response": {"method": "Perturbation theory in r²SCAN+rVV10 by our DFT code, on a shifted 2×2×2 mesh, with the ions' part from the harmonic modes at Γ. One soft mode can dominate that part in a cell.", "known_error": "These weren't themselves checked against measurements. In 356 oxide cells both constants were a median 2% above those of a method in VASP, whose static constant erred by about 25% against measured oxides. That one was 1.6 to 1.8 times too high for five of nine films with much La or Zr, and only 0.4 to 0.6 of the four highest measured constants, those of Nb₂O₅, SrTa₂O₆, LaLuO₃ and a bismuth borate.", "electronic_dielectric_constant": 4.54, "static_dielectric_constant": 24.4, "mean_born_charges_e": {"Hf": 5.07, "O": -2.5, "Te": 4.58}}, "run_times": ["r²SCAN+rVV10 relaxation, perturbation theory with a field and Allen–Feldman sums in our DFT code (99 atoms): 906 s on 16 vCPUs (AMD EPYC)."]}